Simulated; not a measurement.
{"formula": "CuCoF4", "space_group": "Cmmm", "property": "band gap", "method": {"name": "HSE06, without phonons or spin–orbit coupling", "program": "dft", "known_error": "In our tests on 44 magnetic insulators of 3d metals, HSE06 missed the measured gap, mostly an edge of absorption, by 0.7 eV on average, and was usually too wide."}, "notes": ["The least direct gap is taken within one spin.", "HSE06 can hold up moments and open a false gap in a compound that is really a metal, as many with one d electron or a mixed valence are.", "Excitations within a partly filled d shell can absorb light far below this gap.", "Coordinates of k are in the reciprocal axes of the conventional cell.", "The remaining notes are on the crystal's structure and ground state.", "r²SCAN+U can choose the wrong magnetic order, or give one to a crystal that really has none."], "values": {"band_gap_eV": 3.03, "gap_type": "between opposite spins", "valence_top_at": "zone-boundary point k = (0, 0, 0.5)", "conduction_bottom_at": "zone-boundary point k = (1, 0, 0)", "least_direct_gap_eV": 3.67, "least_direct_gap_at": "zone-boundary point k = (1, 0, 0)", "sizes_of_the_largest_moments_within_atomic_spheres_μB": {"Co": 2.63, "Cu": 0.83}}, "structure": {"cell": {"a": 6.597, "b": 6.375, "c": 3.243}, "sites": [["Cu", "2a", 0, 0, 0], ["Co", "2c", 0.5, 0, 0.5], ["F", "4h", 0.2002, 0, 0.5], ["F", "4i", 0, 0.2969, 0]], "relaxed_in": "r²SCAN+U (U = 2.3 eV on Co)", "starting_structure": "a calculated one from the Open Quantum Materials Database"}, "ground_state": {"method": "r²SCAN+U", "program": "dft", "energy_above_hull_meV_per_atom": 19, "band_gap_eV": 0.5, "magnetic_order": "ferrimagnetic"}, "notes_on_the_results": {"notes": ["The valence top is in the minority spin, and the conduction bottom in the other."]}, "run_times": {"this_property": ["HSE06 single point (6 atoms, 128 k-points, spin-polarised): 13 s on 16 vCPUs (AMD EPYC)."]}}